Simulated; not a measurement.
{"material": "amorphous Sc₀.₇Al₀.₃O₀.₉₁N₀.₃₉ on GaN", "family": "amorphous insulators on GaN and silicon carbide", "design": {"channel": "GaN", "host": "Sc", "guest": "Al", "share": 0.3, "nitrogen": 0.3}, "what": "one periodic stack of amorphous Sc₀.₇Al₀.₃O₀.₉₁N₀.₃₉ and GaN(0001), with two interfaces", "formula": "Al16Ga120Sc37H18N143O54", "method": "Quenched from the melt with the learned potential PET-MAD, and partly relaxed in r²SCAN with the channel's inner planes held. The barriers use this stack's line-up, HSE06 edges for the channel, and dielectric-dependent PBE0 edges for the vibrating glass. The channel is two mirrored halves, whose backs are capped with hydrogen and face each other across a gap.", "check_against_measurements": {"summary": "Barriers for holes were compared with 18 photoemission values from three groups, mostly of simple oxides on GaN. A change of insulator within one group's values was 0.63 eV off, against 1.03 eV for predicting no change, but among the metal oxides alone it was hardly better than predicting no change. Barriers for electrons failed the same check (1.6 eV off, no better than no change), and oxynitrides, the interface's own dipole and the other properties are unchecked.", "properties": {"barrier for holes": {"bar": "missed, with an error in a change of 0.63 eV, where 0.5 was allowed and predicting no change gives 1.03", "least_change_taken_as_resolved": "0.65 eV"}}, "failed": {"barrier for electrons": "an error in a change of 1.63 eV, against a bar of 0.50 and 1.60 for predicting no change"}}, "known_limit": "Against 12 measured cases on GaN and SiC, ten of this method's conduction edges were within about 0.8 eV, as often high as low. MgO's was about 3 eV too low, and that of an oxide of Al and Ti 1.5 eV too high. So a change in the barrier for electrons between insulators was no better than predicting none.", "caveats": ["By our own rule, a cell is partly crystallised if its cations' strongest Bragg peak is over half a perfect crystal's. Glassy ones have 0.15 to 0.4 of it, and some lie between.", "The hybrid's gaps of these glasses can miss those of real films by about 2 eV either way. Silica's is 9.9 eV against a measured 8.9 (Afanas'ev and Stesmans, 2000), and MgO's barriers on GaN are 2.3 eV for holes and 0.1 for electrons, against a measured 1.2 and 2.8 (Supardan and colleagues, 2019)."], "quench_ps": 13.8, "partly_crystallised": false, "strongest_bragg_peak_of_the_cations": 0.494, "barriers_ev": {"electrons": 1.247, "holes": -0.028}, "r2scan_gap_at_one_k_point_ev": 1.529, "largest_force_left_ev_angstrom": 0.103, "structure_from_learned_potential": {"lattice_angstrom": [[9.567, 5.524, 0.0], [-9.567, 5.524, 0.0], [0.0, 0.0, 46.047]], "sites_fractional": [["Ga", 0.9952, 0.4999, 0.6093], ["Ga", 0.1612, 0.8303, 0.6084], ["Ga", 0.9972, 0.0004, 0.6079], ["Ga", 0.1571, 0.3319, 0.6096], ["Ga", 0.327, 0.6662, 0.6079], ["Ga", 0.3231, 0.167, 0.6102], ["Ga", 0.4932, 0.4987, 0.6086], ["Ga", 0.66, 0.8308, 0.6073], ["Ga", 0.4959, 0.0018, 0.6097], ["Ga", 0.6619, 0.3327, 0.61], ["Ga", 0.8279, 0.6639, 0.6091], ["Ga", 0.8279, 0.1683, 0.6079], ["N", 0.1608, 0.6651, 0.5949], ["N", 0.327, 0.0006, 0.596], ["N", 0.1605, 0.1679, 0.5946], ["N", 0.3263, 0.4987, 0.5951], ["N", 0.4942, 0.8333, 0.595], ["N", 0.4935, 0.331, 0.5965], ["N", 0.6614, 0.6649, 0.5948], ["N", 0.8287, 0.9993, 0.5955], ["N", 0.6612, 0.1665, 0.5949], ["N", 0.829, 0.4982, 0.5952], ["N", 0.9958, 0.8327, 0.5952], ["N", 0.9939, 0.3345, 0.5947], ["Ga", 0.1657, 0.6662, 0.5525], ["Ga", 0.3326, 0.0004, 0.5533], ["Ga", 0.1666, 0.1673, 0.5526], ["Ga", 0.3324, 0.4996, 0.5528], ["Ga", 0.4993, 0.8336, 0.5526], ["Ga", 0.4993, 0.3327, 0.5534], ["Ga", 0.6662, 0.6662, 0.5526], ["Ga", 0.8331, 0.0002, 0.5526], ["Ga", 0.6659, 0.1669, 0.5528], ["Ga", 0.8329, 0.4994, 0.553], ["Ga", 0.9995, 0.8331, 0.5528], ["Ga", 0.9997, 0.3339, 0.5527], ["N", 0.0, 0.5, 0.539], ["N", 0.1667, 0.8333, 0.539], ["N", 0.0, 0.0, 0.539], ["N", 0.1667, 0.3333, 0.539], ["N", 0.3333, 0.6667, 0.539], ["N", 0.3333, 0.1667, 0.539], ["N", 0.5, 0.5, 0.539], ["N", 0.6667, 0.8333, 0.539], ["N", 0.5, 0.0, 0.539], ["N", 0.6667, 0.3333, 0.539], ["N", 0.8333, 0.6667, 0.539], ["N", 0.8333, 0.1667, 0.539], ["Ga", 0.0, 0.5, 0.4965], ["Ga", 0.1667, 0.8333, 0.4965], ["Ga", 0.0, 0.0, 0.4965], ["Ga", 0.1667, 0.3333, 0.4965], ["Ga", 0.3333, 0.6667, 0.4965], ["Ga", 0.3333, 0.1667, 0.4965], ["Ga", 0.5, 0.5, 0.4965], ["Ga", 0.6667, 0.8333, 0.4965], ["Ga", 0.5, 0.0, 0.4965], ["Ga", 0.6667, 0.3333, 0.4965], ["Ga", 0.8333, 0.6667, 0.4965], ["Ga", 0.8333, 0.1667, 0.4965], ["N", 0.1667, 0.6667, 0.4826], ["N", 0.3333, 1.0, 0.4826], ["N", 0.1667, 0.1667, 0.4826], ["N", 0.3333, 0.5, 0.4826], ["N", 0.5, 0.8333, 0.4826], ["N", 0.5, 0.3333, 0.4826], ["N", 0.6667, 0.6667, 0.4826], ["N", 0.8333, 1.0, 0.4826], ["N", 0.6667, 0.1667, 0.4826], ["N", 0.8333, 0.5, 0.4826], ["N", 0.0, 0.8333, 0.4826], ["N", 1.0, 0.3333, 0.4826], ["Ga", 0.1667, 0.6667, 0.4401], ["Ga", 0.3333, 1.0, 0.4401], ["Ga", 0.1667, 0.1667, 0.4401], ["Ga", 0.3333, 0.5, 0.4401], ["Ga", 0.5, 0.8333, 0.4401], ["Ga", 0.5, 0.3333, 0.4401], ["Ga", 0.6667, 0.6667, 0.4401], ["Ga", 0.8333, 1.0, 0.4401], ["Ga", 0.6667, 0.1667, 0.4401], ["Ga", 0.8333, 0.5, 0.4401], ["Ga", 0.0, 0.8333, 0.4401], ["Ga", 1.0, 0.3333, 0.4401], ["N", 0.0, 0.5, 0.4262], ["N", 0.1667, 0.8333, 0.4262], ["N", 0.0, 0.0, 0.4262], ["N", 0.1667, 0.3333, 0.4262], ["N", 0.3333, 0.6667, 0.4262], ["N", 0.3333, 0.1667, 0.4262], ["N", 0.5, 0.5, 0.4262], ["N", 0.6667, 0.8333, 0.4262], ["N", 0.5, 0.0, 0.4262], ["N", 0.6667, 0.3333, 0.4262], ["N", 0.8333, 0.6667, 0.4262], ["N", 0.8333, 0.1667, 0.4262], ["Ga", 0.0, 0.5, 0.3837], ["Ga", 0.1667, 0.8333, 0.3837], ["Ga", 0.0, 0.0, 0.3837], ["Ga", 0.1667, 0.3333, 0.3837], ["Ga", 0.3333, 0.6667, 0.3837], ["Ga", 0.3333, 0.1667, 0.3837], ["Ga", 0.5, 0.5, 0.3837], ["Ga", 0.6667, 0.8333, 0.3837], ["Ga", 0.5, 0.0, 0.3837], ["Ga", 0.6667, 0.3333, 0.3837], ["Ga", 0.8333, 0.6667, 0.3837], ["Ga", 0.8333, 0.1667, 0.3837], ["N", 0.1667, 0.6667, 0.3698], ["N", 0.3333, 1.0, 0.3698], ["N", 0.1667, 0.1667, 0.3698], ["N", 0.3333, 0.5, 0.3698], ["N", 0.5, 0.8333, 0.3698], ["N", 0.5, 0.3333, 0.3698], ["N", 0.6667, 0.6667, 0.3698], ["N", 0.8333, 1.0, 0.3698], ["N", 0.6667, 0.1667, 0.3698], ["N", 0.8333, 0.5, 0.3698], ["N", 0.0, 0.8333, 0.3698], ["N", 1.0, 0.3333, 0.3698], ["H", 0.3333, 1.0, 0.3477], ["H", 0.1667, 0.1667, 0.3477], ["H", 0.3333, 0.5, 0.3477], ["H", 0.5, 0.8333, 0.3477], ["H", 0.6667, 0.6667, 0.3477], ["H", 0.6667, 0.1667, 0.3477], ["H", 0.8333, 0.5, 0.3477], ["H", 0.0, 0.8333, 0.3477], ["H", 1.0, 0.3333, 0.3477], ["Ga", 0.0023, 0.5009, 0.0012], ["Ga", 0.1701, 0.8384, 0.0003], ["Ga", 0.004, 0.0022, 0.9998], ["Ga", 0.1688, 0.3371, 0.0022], ["Ga", 0.3386, 0.6732, 0.9956], ["Ga", 0.3421, 0.1732, 0.0015], ["Ga", 0.5066, 0.5052, 0.9976], ["Ga", 0.6726, 0.8362, 0.003], ["Ga", 0.5057, 0.0019, 0.0016], ["Ga", 0.6727, 0.3398, 0.0005], ["Ga", 0.8427, 0.6736, 0.9992], ["Ga", 0.8373, 0.1665, 0.9986], ["N", 0.1718, 0.6701, 0.0119], ["N", 0.3381, 0.0029, 0.0143], ["N", 0.1726, 0.1711, 0.0139], ["N", 0.3408, 0.5079, 0.0123], ["N", 0.5012, 0.8326, 0.0142], ["N", 0.5062, 0.3409, 0.0135], ["N", 0.6724, 0.6668, 0.013], ["N", 0.8388, 0.0023, 0.0152], ["N", 0.6712, 0.1716, 0.0136], ["N", 0.8378, 0.505, 0.0141], ["N", 0.0049, 0.8359, 0.0147], ["N", 0.002, 0.3361, 0.0151], ["Ga", 0.1681, 0.667, 0.0557], ["Ga", 0.3337, 0.9999, 0.0567], ["Ga", 0.1668, 0.1665, 0.0565], ["Ga", 0.3354, 0.5022, 0.0555], ["Ga", 0.4992, 0.8323, 0.0565], ["Ga", 0.501, 0.3347, 0.0563], ["Ga", 0.6673, 0.6657, 0.0561], ["Ga", 0.8346, 0.001, 0.0568], ["Ga", 0.6679, 0.1674, 0.0562], ["Ga", 0.8339, 0.5007, 0.0565], ["Ga", 0.0002, 0.8333, 0.0566], ["Ga", 0.9996, 0.333, 0.0569], ["N", 0.0, 0.5, 0.0703], ["N", 0.1667, 0.8333, 0.0703], ["N", 0.0, 0.0, 0.0703], ["N", 0.1667, 0.3333, 0.0703], ["N", 0.3333, 0.6667, 0.0703], ["N", 0.3333, 0.1667, 0.0703], ["N", 0.5, 0.5, 0.0703], ["N", 0.6667, 0.8333, 0.0703], ["N", 0.5, 0.0, 0.0703], ["N", 0.6667, 0.3333, 0.0703], ["N", 0.8333, 0.6667, 0.0703], ["N", 0.8333, 0.1667, 0.0703], ["Ga", 0.0, 0.5, 0.1128], ["Ga", 0.1667, 0.8333, 0.1128], ["Ga", 0.0, 0.0, 0.1128], ["Ga", 0.1667, 0.3333, 0.1128], ["Ga", 0.3333, 0.6667, 0.1128], ["Ga", 0.3333, 0.1667, 0.1128], ["Ga", 0.5, 0.5, 0.1128], ["Ga", 0.6667, 0.8333, 0.1128], ["Ga", 0.5, 0.0, 0.1128], ["Ga", 0.6667, 0.3333, 0.1128], ["Ga", 0.8333, 0.6667, 0.1128], ["Ga", 0.8333, 0.1667, 0.1128], ["N", 0.1667, 0.6667, 0.1267], ["N", 0.3333, 1.0, 0.1267], ["N", 0.1667, 0.1667, 0.1267], ["N", 0.3333, 0.5, 0.1267], ["N", 0.5, 0.8333, 0.1267], ["N", 0.5, 0.3333, 0.1267], ["N", 0.6667, 0.6667, 0.1267], ["N", 0.8333, 1.0, 0.1267], ["N", 0.6667, 0.1667, 0.1267], ["N", 0.8333, 0.5, 0.1267], ["N", 0.0, 0.8333, 0.1267], ["N", 1.0, 0.3333, 0.1267], ["Ga", 0.1667, 0.6667, 0.1692], ["Ga", 0.3333, 1.0, 0.1692], ["Ga", 0.1667, 0.1667, 0.1692], ["Ga", 0.3333, 0.5, 0.1692], ["Ga", 0.5, 0.8333, 0.1692], ["Ga", 0.5, 0.3333, 0.1692], ["Ga", 0.6667, 0.6667, 0.1692], ["Ga", 0.8333, 1.0, 0.1692], ["Ga", 0.6667, 0.1667, 0.1692], ["Ga", 0.8333, 0.5, 0.1692], ["Ga", 0.0, 0.8333, 0.1692], ["Ga", 1.0, 0.3333, 0.1692], ["N", 0.0, 0.5, 0.1831], ["N", 0.1667, 0.8333, 0.1831], ["N", 0.0, 0.0, 0.1831], ["N", 0.1667, 0.3333, 0.1831], ["N", 0.3333, 0.6667, 0.1831], ["N", 0.3333, 0.1667, 0.1831], ["N", 0.5, 0.5, 0.1831], ["N", 0.6667, 0.8333, 0.1831], ["N", 0.5, 0.0, 0.1831], ["N", 0.6667, 0.3333, 0.1831], ["N", 0.8333, 0.6667, 0.1831], ["N", 0.8333, 0.1667, 0.1831], ["Ga", 0.0, 0.5, 0.2256], ["Ga", 0.1667, 0.8333, 0.2256], ["Ga", 0.0, 0.0, 0.2256], ["Ga", 0.1667, 0.3333, 0.2256], ["Ga", 0.3333, 0.6667, 0.2256], ["Ga", 0.3333, 0.1667, 0.2256], ["Ga", 0.5, 0.5, 0.2256], ["Ga", 0.6667, 0.8333, 0.2256], ["Ga", 0.5, 0.0, 0.2256], ["Ga", 0.6667, 0.3333, 0.2256], ["Ga", 0.8333, 0.6667, 0.2256], ["Ga", 0.8333, 0.1667, 0.2256], ["N", 0.1667, 0.6667, 0.2395], ["N", 0.3333, 1.0, 0.2395], ["N", 0.1667, 0.1667, 0.2395], ["N", 0.3333, 0.5, 0.2395], ["N", 0.5, 0.8333, 0.2395], ["N", 0.5, 0.3333, 0.2395], ["N", 0.6667, 0.6667, 0.2395], ["N", 0.8333, 1.0, 0.2395], ["N", 0.6667, 0.1667, 0.2395], ["N", 0.8333, 0.5, 0.2395], ["N", 0.0, 0.8333, 0.2395], ["N", 1.0, 0.3333, 0.2395], ["H", 0.3333, 1.0, 0.2617], ["H", 0.1667, 0.1667, 0.2617], ["H", 0.3333, 0.5, 0.2617], ["H", 0.5, 0.8333, 0.2617], ["H", 0.6667, 0.6667, 0.2617], ["H", 0.6667, 0.1667, 0.2617], ["H", 0.8333, 0.5, 0.2617], ["H", 0.0, 0.8333, 0.2617], ["H", 1.0, 0.3333, 0.2617], ["N", 0.8794, 0.3272, 0.8562], ["N", 0.9936, 0.1558, 0.6968], ["Al", 0.1537, 0.6568, 0.6723], ["O", 0.5155, 0.9924, 0.9612], ["Al", 0.7043, 0.8254, 0.8866], ["Al", 0.7984, 0.6305, 0.8719], ["Sc", 0.5356, 0.1684, 0.9388], ["N", 0.8618, 0.1664, 0.9589], ["N", 0.6074, 0.1049, 0.8576], ["N", 0.8393, 0.321, 0.696], ["Sc", 0.8352, 0.1747, 0.7236], ["Sc", 0.4893, 0.1357, 0.8285], ["N", 0.3206, 0.4872, 0.7465], ["Sc", 0.3281, 0.4955, 0.9397], ["Sc", 0.0082, 0.2305, 0.7879], ["O", 0.3553, 0.1644, 0.9607], ["Sc", 0.6335, 0.463, 0.7803], ["Sc", 0.024, 0.5174, 0.8827], ["N", 0.9486, 0.8064, 0.8585], ["Sc", 0.6075, 0.5001, 0.9187], ["O", 0.6343, 0.6362, 0.7497], ["Sc", 0.487, 0.4788, 0.7237], ["Sc", 0.3073, 0.4876, 0.6691], ["N", 0.6275, 0.6277, 0.8822], ["Sc", 0.9873, 0.4933, 0.7539], ["Sc", 0.3231, 0.8249, 0.7853], ["O", 0.175, 0.3355, 0.8144], ["N", 0.4907, 0.0033, 0.6504], ["O", 0.864, 0.6611, 0.9587], ["Al", 0.7844, 0.1298, 0.8469], ["Al", 0.9805, 0.3257, 0.6699], ["O", 0.2955, 0.3652, 0.9046], ["Sc", 0.1545, 0.5078, 0.8249], ["O", 0.9982, 0.0029, 0.6494], ["O", 0.2792, 0.1458, 0.6502], ["Sc", 0.2707, 0.8082, 0.9292], ["O", 0.2861, 0.3136, 0.701], ["Sc", 0.3105, 0.1933, 0.8906], ["Al", 0.5365, 0.8517, 0.9466], ["O", 0.1637, 0.3693, 0.9625], ["Sc", 0.3189, 0.6548, 0.7272], ["N", 0.1385, 0.3227, 0.6505], ["Al", 0.956, 0.9786, 0.8524], ["O", 0.6732, 0.3324, 0.65], ["Sc", 0.8257, 0.003, 0.6693], ["O", 0.0131, 0.3129, 0.7467], ["O", 0.0602, 0.0532, 0.8179], ["O", 0.6869, 0.1438, 0.7523], ["N", 0.9931, 0.6716, 0.7009], ["O", 0.6547, 0.8301, 0.6486], ["O", 0.0014, 0.8486, 0.7504], ["O", 0.6754, 0.8456, 0.9628], ["O", 0.5154, 0.2991, 0.9047], ["O", 0.1724, 0.5238, 0.6952], ["O", 0.188, 0.4922, 0.8666], ["Sc", 0.1543, 0.8232, 0.7259], ["Sc", 0.3232, 0.0044, 0.6698], ["Al", 0.0592, 0.7695, 0.8363], ["O", 0.6832, 0.1806, 0.913], ["Sc", 0.6453, 0.8198, 0.7293], ["O", 0.8107, 0.986, 0.7495], ["Sc", 0.9849, 0.8162, 0.6707], ["O", 0.6785, 0.3617, 0.959], ["Al", 0.2, 0.2124, 0.8338], ["O", 0.1534, 0.8102, 0.6498], ["O", 0.0421, 0.3708, 0.9111], ["O", 0.2961, 0.0036, 0.7545], ["N", 0.4876, 0.0062, 0.7955], ["O", 0.603, 0.8858, 0.909], ["Al", 0.9974, 0.3319, 0.9478], ["N", 0.36, 0.6963, 0.9518], ["O", 0.2986, 0.8068, 0.6957], ["Sc", 0.8286, 0.4104, 0.8193], ["O", 0.104, 0.1751, 0.8682], ["N", 0.1413, 0.1526, 0.7537], ["O", 0.3132, 0.6661, 0.6492], ["O", 0.1718, 0.8637, 0.8082], ["Al", 0.1696, 0.3146, 0.7324], ["Sc", 0.5282, 0.1602, 0.7649], ["Sc", 0.5335, 0.4618, 0.8461], ["N", 0.8152, 0.5267, 0.9058], ["Sc", 0.9839, 0.8052, 0.9236], ["O", 0.532, 0.5337, 0.8069], ["N", 0.7933, 0.9749, 0.8606], ["O", 0.9762, 0.476, 0.9599], ["Sc", 0.1292, 0.989, 0.7804], ["N", 0.0172, 0.9884, 0.9593], ["O", 0.8233, 0.8339, 0.6984], ["Al", 0.8422, 0.5009, 0.945], ["O", 0.179, 0.8666, 0.9592], ["N", 0.4921, 0.7984, 0.7572], ["O", 0.4151, 0.9801, 0.9091], ["Sc", 0.6575, 0.9964, 0.781], ["O", 0.6759, 0.529, 0.7005], ["N", 0.8355, 0.5343, 0.7648], ["Sc", 0.4889, 0.8409, 0.6707], ["N", 0.6169, 0.2928, 0.8001], ["Sc", 0.4394, 0.6098, 0.781], ["Sc", 0.8304, 0.6571, 0.7329], ["Sc", 0.6589, 0.6543, 0.6692], ["O", 0.4998, 0.5071, 0.9559], ["O", 0.4825, 0.5124, 0.6487], ["O", 0.4582, 0.1353, 0.7001], ["Sc", 0.316, 0.1584, 0.7255], ["O", 0.1763, 0.012, 0.9113], ["O", 0.1544, 0.9921, 0.6996], ["O", 0.9988, 0.4215, 0.7942], ["O", 0.0064, 0.5005, 0.6511], ["Sc", 0.6389, 0.174, 0.6764], ["N", 0.3666, 0.2353, 0.8462], ["O", 0.0419, 0.6062, 0.8403], ["Sc", 0.8231, 0.4909, 0.6762], ["O", 0.3199, 0.6614, 0.8062], ["N", 0.7234, 0.4771, 0.8472], ["O", 0.6653, 0.9868, 0.6967], ["Sc", 0.9807, 0.0025, 0.727], ["O", 0.8222, 0.127, 0.8079], ["O", 0.4905, 0.6661, 0.6985], ["N", 0.825, 0.6589, 0.6496], ["O", 0.8341, 0.1739, 0.6486], ["O", 0.4863, 0.3227, 0.7477], ["O", 0.177, 0.6849, 0.752], ["Al", 0.1408, 0.1705, 0.6688], ["Sc", 0.8522, 0.9925, 0.9425], ["Al", 0.1914, 0.0344, 0.949], ["O", 0.1037, 0.7024, 0.9059], ["Al", 0.5769, 0.0228, 0.8931], ["O", 0.8426, 0.8534, 0.9111], ["Sc", 0.7099, 0.3163, 0.8802], ["Al", 0.1417, 0.3376, 0.886]]}, "structure_after_r2scan": {"lattice_angstrom": [[9.567, 5.524, 0.0], [-9.567, 5.524, 0.0], [0.0, 0.0, 46.047]], "sites_fractional": [["Ga", 0.9961, 0.4983, 0.6099], ["Ga", 0.1622, 0.8286, 0.609], ["Ga", 0.9981, 0.9987, 0.6082], ["Ga", 0.1578, 0.3302, 0.6101], ["Ga", 0.3276, 0.6644, 0.6087], ["Ga", 0.3236, 0.1653, 0.6106], ["Ga", 0.4937, 0.4973, 0.6091], ["Ga", 0.6607, 0.8292, 0.6078], ["Ga", 0.4967, 0.0002, 0.6102], ["Ga", 0.6633, 0.3314, 0.6104], ["Ga", 0.8288, 0.6623, 0.6097], ["Ga", 0.8287, 0.1667, 0.6083], ["N", 0.1616, 0.6636, 0.5952], ["N", 0.3276, 0.9993, 0.5963], ["N", 0.1613, 0.1665, 0.5948], ["N", 0.3269, 0.4974, 0.5954], ["N", 0.4947, 0.8314, 0.5954], ["N", 0.4945, 0.3297, 0.5968], ["N", 0.662, 0.6633, 0.595], ["N", 0.8294, 0.9979, 0.5956], ["N", 0.6622, 0.1653, 0.5952], ["N", 0.8302, 0.4967, 0.5955], ["N", 0.9971, 0.8314, 0.5954], ["N", 0.9946, 0.3332, 0.595], ["Ga", 0.1657, 0.666, 0.5529], ["Ga", 0.3327, 0.0003, 0.5536], ["Ga", 0.1666, 0.1672, 0.5529], ["Ga", 0.3324, 0.4995, 0.5531], ["Ga", 0.4991, 0.8334, 0.553], ["Ga", 0.4994, 0.3326, 0.5537], ["Ga", 0.6663, 0.666, 0.5529], ["Ga", 0.8331, 0.0001, 0.5529], ["Ga", 0.666, 0.1668, 0.5531], ["Ga", 0.8331, 0.4993, 0.5533], ["Ga", 0.9997, 0.8329, 0.553], ["Ga", 0.9998, 0.3339, 0.553], ["N", 0.0, 0.5, 0.539], ["N", 0.1667, 0.8333, 0.539], ["N", 0.0, 0.0, 0.539], ["N", 0.1667, 0.3333, 0.539], ["N", 0.3333, 0.6667, 0.539], ["N", 0.3333, 0.1667, 0.539], ["N", 0.5, 0.5, 0.539], ["N", 0.6667, 0.8333, 0.539], ["N", 0.5, 0.0, 0.539], ["N", 0.6667, 0.3333, 0.539], ["N", 0.8333, 0.6667, 0.539], ["N", 0.8333, 0.1667, 0.539], ["Ga", 0.0, 0.5, 0.4965], ["Ga", 0.1667, 0.8333, 0.4965], ["Ga", 0.0, 0.0, 0.4965], ["Ga", 0.1667, 0.3333, 0.4965], ["Ga", 0.3333, 0.6667, 0.4965], ["Ga", 0.3333, 0.1667, 0.4965], ["Ga", 0.5, 0.5, 0.4965], ["Ga", 0.6667, 0.8333, 0.4965], ["Ga", 0.5, 0.0, 0.4965], ["Ga", 0.6667, 0.3333, 0.4965], ["Ga", 0.8333, 0.6667, 0.4965], ["Ga", 0.8333, 0.1667, 0.4965], ["N", 0.1667, 0.6667, 0.4826], ["N", 0.3333, 1.0, 0.4826], ["N", 0.1667, 0.1667, 0.4826], ["N", 0.3333, 0.5, 0.4826], ["N", 0.5, 0.8333, 0.4826], ["N", 0.5, 0.3333, 0.4826], ["N", 0.6667, 0.6667, 0.4826], ["N", 0.8333, 1.0, 0.4826], ["N", 0.6667, 0.1667, 0.4826], ["N", 0.8333, 0.5, 0.4826], ["N", 0.0, 0.8333, 0.4826], ["N", 1.0, 0.3333, 0.4826], ["Ga", 0.1667, 0.6667, 0.4401], ["Ga", 0.3333, 1.0, 0.4401], ["Ga", 0.1667, 0.1667, 0.4401], ["Ga", 0.3333, 0.5, 0.4401], ["Ga", 0.5, 0.8333, 0.4401], ["Ga", 0.5, 0.3333, 0.4401], ["Ga", 0.6667, 0.6667, 0.4401], ["Ga", 0.8333, 1.0, 0.4401], ["Ga", 0.6667, 0.1667, 0.4401], ["Ga", 0.8333, 0.5, 0.4401], ["Ga", 0.0, 0.8333, 0.4401], ["Ga", 1.0, 0.3333, 0.4401], ["N", 0.0, 0.5, 0.4262], ["N", 0.1667, 0.8333, 0.4262], ["N", 0.0, 0.0, 0.4262], ["N", 0.1667, 0.3333, 0.4262], ["N", 0.3333, 0.6667, 0.4262], ["N", 0.3333, 0.1667, 0.4262], ["N", 0.5, 0.5, 0.4262], ["N", 0.6667, 0.8333, 0.4262], ["N", 0.5, 0.0, 0.4262], ["N", 0.6667, 0.3333, 0.4262], ["N", 0.8333, 0.6667, 0.4262], ["N", 0.8333, 0.1667, 0.4262], ["Ga", 0.0, 0.5, 0.3837], ["Ga", 0.1667, 0.8333, 0.3837], ["Ga", 0.0, 0.0, 0.3837], ["Ga", 0.1667, 0.3333, 0.3837], ["Ga", 0.3333, 0.6667, 0.3837], ["Ga", 0.3333, 0.1667, 0.3837], ["Ga", 0.5, 0.5, 0.3837], ["Ga", 0.6667, 0.8333, 0.3837], ["Ga", 0.5, 0.0, 0.3837], ["Ga", 0.6667, 0.3333, 0.3837], ["Ga", 0.8333, 0.6667, 0.3837], ["Ga", 0.8333, 0.1667, 0.3837], ["N", 0.1667, 0.6667, 0.3698], ["N", 0.3333, 1.0, 0.3698], ["N", 0.1667, 0.1667, 0.3698], ["N", 0.3333, 0.5, 0.3698], ["N", 0.5, 0.8333, 0.3698], ["N", 0.5, 0.3333, 0.3698], ["N", 0.6667, 0.6667, 0.3698], ["N", 0.8333, 1.0, 0.3698], ["N", 0.6667, 0.1667, 0.3698], ["N", 0.8333, 0.5, 0.3698], ["N", 0.0, 0.8333, 0.3698], ["N", 1.0, 0.3333, 0.3698], ["H", 0.3333, 1.0, 0.3477], ["H", 0.1667, 0.1667, 0.3477], ["H", 0.3333, 0.5, 0.3477], ["H", 0.5, 0.8333, 0.3477], ["H", 0.6667, 0.6667, 0.3477], ["H", 0.6667, 0.1667, 0.3477], ["H", 0.8333, 0.5, 0.3477], ["H", 0.0, 0.8333, 0.3477], ["H", 1.0, 0.3333, 0.3477], ["Ga", 0.0024, 0.4993, 0.0012], ["Ga", 0.1698, 0.8362, 0.0003], ["Ga", 0.0046, 0.0013, 0.0], ["Ga", 0.1697, 0.3361, 0.0025], ["Ga", 0.339, 0.6715, 0.9956], ["Ga", 0.3415, 0.1709, 0.0009], ["Ga", 0.5064, 0.5036, 0.9976], ["Ga", 0.6732, 0.8352, 0.0029], ["Ga", 0.505, 0.9998, 0.0013], ["Ga", 0.6729, 0.3388, 0.0001], ["Ga", 0.8435, 0.6725, 0.9985], ["Ga", 0.8375, 0.1651, 0.9987], ["N", 0.1719, 0.6684, 0.012], ["N", 0.338, 0.0014, 0.0143], ["N", 0.1739, 0.1707, 0.0141], ["N", 0.3415, 0.5068, 0.0126], ["N", 0.5019, 0.8317, 0.0142], ["N", 0.5059, 0.3388, 0.0133], ["N", 0.6731, 0.6656, 0.0128], ["N", 0.8388, 0.0012, 0.0153], ["N", 0.6706, 0.1704, 0.0134], ["N", 0.8381, 0.5038, 0.0139], ["N", 0.0048, 0.8339, 0.0146], ["N", 0.0025, 0.3351, 0.0152], ["Ga", 0.1682, 0.6671, 0.0555], ["Ga", 0.3338, 0.0, 0.0565], ["Ga", 0.1672, 0.1668, 0.0565], ["Ga", 0.3354, 0.5023, 0.0555], ["Ga", 0.4992, 0.8324, 0.0564], ["Ga", 0.5008, 0.3346, 0.056], ["Ga", 0.6676, 0.6657, 0.0558], ["Ga", 0.8346, 0.0009, 0.0568], ["Ga", 0.6678, 0.1674, 0.056], ["Ga", 0.8339, 0.5009, 0.0563], ["Ga", 0.0001, 0.8331, 0.0564], ["Ga", 0.9995, 0.333, 0.0568], ["N", 0.0, 0.5, 0.0703], ["N", 0.1667, 0.8333, 0.0703], ["N", 0.0, 0.0, 0.0703], ["N", 0.1667, 0.3333, 0.0703], ["N", 0.3333, 0.6667, 0.0703], ["N", 0.3333, 0.1667, 0.0703], ["N", 0.5, 0.5, 0.0703], ["N", 0.6667, 0.8333, 0.0703], ["N", 0.5, 0.0, 0.0703], ["N", 0.6667, 0.3333, 0.0703], ["N", 0.8333, 0.6667, 0.0703], ["N", 0.8333, 0.1667, 0.0703], ["Ga", 0.0, 0.5, 0.1128], ["Ga", 0.1667, 0.8333, 0.1128], ["Ga", 0.0, 0.0, 0.1128], ["Ga", 0.1667, 0.3333, 0.1128], ["Ga", 0.3333, 0.6667, 0.1128], ["Ga", 0.3333, 0.1667, 0.1128], ["Ga", 0.5, 0.5, 0.1128], ["Ga", 0.6667, 0.8333, 0.1128], ["Ga", 0.5, 0.0, 0.1128], ["Ga", 0.6667, 0.3333, 0.1128], ["Ga", 0.8333, 0.6667, 0.1128], ["Ga", 0.8333, 0.1667, 0.1128], ["N", 0.1667, 0.6667, 0.1267], ["N", 0.3333, 1.0, 0.1267], ["N", 0.1667, 0.1667, 0.1267], ["N", 0.3333, 0.5, 0.1267], ["N", 0.5, 0.8333, 0.1267], ["N", 0.5, 0.3333, 0.1267], ["N", 0.6667, 0.6667, 0.1267], ["N", 0.8333, 1.0, 0.1267], ["N", 0.6667, 0.1667, 0.1267], ["N", 0.8333, 0.5, 0.1267], ["N", 0.0, 0.8333, 0.1267], ["N", 1.0, 0.3333, 0.1267], ["Ga", 0.1667, 0.6667, 0.1692], ["Ga", 0.3333, 1.0, 0.1692], ["Ga", 0.1667, 0.1667, 0.1692], ["Ga", 0.3333, 0.5, 0.1692], ["Ga", 0.5, 0.8333, 0.1692], ["Ga", 0.5, 0.3333, 0.1692], ["Ga", 0.6667, 0.6667, 0.1692], ["Ga", 0.8333, 1.0, 0.1692], ["Ga", 0.6667, 0.1667, 0.1692], ["Ga", 0.8333, 0.5, 0.1692], ["Ga", 0.0, 0.8333, 0.1692], ["Ga", 1.0, 0.3333, 0.1692], ["N", 0.0, 0.5, 0.1831], ["N", 0.1667, 0.8333, 0.1831], ["N", 0.0, 0.0, 0.1831], ["N", 0.1667, 0.3333, 0.1831], ["N", 0.3333, 0.6667, 0.1831], ["N", 0.3333, 0.1667, 0.1831], ["N", 0.5, 0.5, 0.1831], ["N", 0.6667, 0.8333, 0.1831], ["N", 0.5, 0.0, 0.1831], ["N", 0.6667, 0.3333, 0.1831], ["N", 0.8333, 0.6667, 0.1831], ["N", 0.8333, 0.1667, 0.1831], ["Ga", 0.0, 0.5, 0.2256], ["Ga", 0.1667, 0.8333, 0.2256], ["Ga", 0.0, 0.0, 0.2256], ["Ga", 0.1667, 0.3333, 0.2256], ["Ga", 0.3333, 0.6667, 0.2256], ["Ga", 0.3333, 0.1667, 0.2256], ["Ga", 0.5, 0.5, 0.2256], ["Ga", 0.6667, 0.8333, 0.2256], ["Ga", 0.5, 0.0, 0.2256], ["Ga", 0.6667, 0.3333, 0.2256], ["Ga", 0.8333, 0.6667, 0.2256], ["Ga", 0.8333, 0.1667, 0.2256], ["N", 0.1667, 0.6667, 0.2395], ["N", 0.3333, 1.0, 0.2395], ["N", 0.1667, 0.1667, 0.2395], ["N", 0.3333, 0.5, 0.2395], ["N", 0.5, 0.8333, 0.2395], ["N", 0.5, 0.3333, 0.2395], ["N", 0.6667, 0.6667, 0.2395], ["N", 0.8333, 1.0, 0.2395], ["N", 0.6667, 0.1667, 0.2395], ["N", 0.8333, 0.5, 0.2395], ["N", 0.0, 0.8333, 0.2395], ["N", 1.0, 0.3333, 0.2395], ["H", 0.3333, 1.0, 0.2617], ["H", 0.1667, 0.1667, 0.2617], ["H", 0.3333, 0.5, 0.2617], ["H", 0.5, 0.8333, 0.2617], ["H", 0.6667, 0.6667, 0.2617], ["H", 0.6667, 0.1667, 0.2617], ["H", 0.8333, 0.5, 0.2617], ["H", 0.0, 0.8333, 0.2617], ["H", 1.0, 0.3333, 0.2617], ["N", 0.8801, 0.3209, 0.8568], ["N", 0.9932, 0.1489, 0.6967], ["Al", 0.1547, 0.6546, 0.6732], ["O", 0.5123, 0.9868, 0.9609], ["Al", 0.7001, 0.8169, 0.8869], ["Al", 0.7966, 0.6203, 0.8716], ["Sc", 0.5368, 0.1656, 0.9385], ["N", 0.8605, 0.1636, 0.9592], ["N", 0.6069, 0.0984, 0.8574], ["N", 0.8408, 0.3171, 0.6962], ["Sc", 0.8378, 0.1711, 0.7239], ["Sc", 0.4882, 0.1278, 0.8282], ["N", 0.3249, 0.4849, 0.7474], ["Sc", 0.3264, 0.491, 0.9392], ["Sc", 0.0081, 0.2254, 0.7882], ["O", 0.3525, 0.1567, 0.9602], ["Sc", 0.6323, 0.4547, 0.7808], ["Sc", 0.027, 0.5096, 0.8829], ["N", 0.9529, 0.7984, 0.8612], ["Sc", 0.61, 0.4962, 0.9193], ["O", 0.6374, 0.6329, 0.7504], ["Sc", 0.4914, 0.4762, 0.7244], ["Sc", 0.3083, 0.4845, 0.6701], ["N", 0.6266, 0.6187, 0.8824], ["Sc", 0.9915, 0.4898, 0.7545], ["Sc", 0.3227, 0.817, 0.7861], ["O", 0.173, 0.3251, 0.8152], ["N", 0.4922, 0.9999, 0.6509], ["O", 0.8646, 0.6579, 0.9583], ["Al", 0.784, 0.1215, 0.8477], ["Al", 0.9812, 0.321, 0.6701], ["O", 0.295, 0.3543, 0.9054], ["Sc", 0.1559, 0.5001, 0.8255], ["O", 0.9992, 0.9995, 0.6494], ["O", 0.2796, 0.1427, 0.6505], ["Sc", 0.2725, 0.8069, 0.9294], ["O", 0.2866, 0.3106, 0.702], ["Sc", 0.313, 0.1838, 0.8912], ["Al", 0.5368, 0.8476, 0.9465], ["O", 0.165, 0.3679, 0.963], ["Sc", 0.3227, 0.6524, 0.7279], ["N", 0.1397, 0.32, 0.6509], ["Al", 0.9561, 0.9698, 0.8538], ["O", 0.6759, 0.3303, 0.6502], ["Sc", 0.8267, 0.9991, 0.6698], ["O", 0.017, 0.3102, 0.7468], ["O", 0.06, 0.0411, 0.8192], ["O", 0.692, 0.1404, 0.7529], ["N", 0.9972, 0.6689, 0.701], ["O", 0.655, 0.827, 0.6488], ["O", 0.0027, 0.8438, 0.7507], ["O", 0.6771, 0.8459, 0.9629], ["O", 0.5175, 0.2963, 0.9049], ["O", 0.1756, 0.5229, 0.6959], ["O", 0.1906, 0.4822, 0.8674], ["Sc", 0.1577, 0.8207, 0.7266], ["Sc", 0.3242, 0.0017, 0.6705], ["Al", 0.065, 0.7651, 0.8381], ["O", 0.681, 0.1731, 0.9129], ["Sc", 0.6489, 0.8165, 0.73], ["O", 0.8143, 0.9828, 0.7501], ["Sc", 0.9871, 0.8146, 0.6714], ["O", 0.6791, 0.3606, 0.9588], ["Al", 0.1983, 0.2022, 0.8345], ["O", 0.1554, 0.8084, 0.6502], ["O", 0.0433, 0.3627, 0.9116], ["O", 0.2957, 0.9989, 0.7549], ["N", 0.4886, 0.9999, 0.7953], ["O", 0.5922, 0.8756, 0.9083], ["Al", 0.9981, 0.3283, 0.9481], ["N", 0.3599, 0.6926, 0.9524], ["O", 0.3013, 0.8053, 0.6962], ["Sc", 0.8264, 0.3985, 0.8189], ["O", 0.1027, 0.1649, 0.869], ["N", 0.1435, 0.1486, 0.7545], ["O", 0.3142, 0.663, 0.6498], ["O", 0.1748, 0.858, 0.8096], ["Al", 0.1753, 0.3134, 0.734], ["Sc", 0.5299, 0.1538, 0.7643], ["Sc", 0.532, 0.4534, 0.8467], ["N", 0.8172, 0.5226, 0.9057], ["Sc", 0.9835, 0.7971, 0.9199], ["O", 0.532, 0.5259, 0.8077], ["N", 0.7935, 0.9668, 0.8615], ["O", 0.9767, 0.4724, 0.96], ["Sc", 0.1304, 0.982, 0.7811], ["N", 0.0183, 0.9908, 0.96], ["O", 0.8255, 0.831, 0.6987], ["Al", 0.8443, 0.4988, 0.9448], ["O", 0.1784, 0.8612, 0.9595], ["N", 0.4951, 0.7942, 0.7577], ["O", 0.4116, 0.9835, 0.9086], ["Sc", 0.6606, 0.9926, 0.7815], ["O", 0.6788, 0.5269, 0.7009], ["N", 0.8369, 0.5276, 0.765], ["Sc", 0.4905, 0.8376, 0.6716], ["N", 0.617, 0.2837, 0.7999], ["Sc", 0.4447, 0.6076, 0.7818], ["Sc", 0.8322, 0.6533, 0.7339], ["Sc", 0.66, 0.6521, 0.6699], ["O", 0.4973, 0.5032, 0.956], ["O", 0.4834, 0.5119, 0.649], ["O", 0.4593, 0.1296, 0.7008], ["Sc", 0.3165, 0.1548, 0.7262], ["O", 0.1684, 0.0004, 0.9112], ["O", 0.1554, 0.9883, 0.7], ["O", 0.0001, 0.4157, 0.7947], ["O", 0.0086, 0.4979, 0.6515], ["Sc", 0.6408, 0.1715, 0.6768], ["N", 0.366, 0.2259, 0.847], ["O", 0.0505, 0.6033, 0.8417], ["Sc", 0.8254, 0.4881, 0.677], ["O", 0.3212, 0.6539, 0.8068], ["N", 0.7224, 0.4685, 0.8468], ["O", 0.6672, 0.9829, 0.6972], ["Sc", 0.9827, 0.9986, 0.7274], ["O", 0.8237, 0.1223, 0.8089], ["O", 0.4931, 0.6634, 0.6992], ["N", 0.8261, 0.6568, 0.65], ["O", 0.8347, 0.1699, 0.6488], ["O", 0.4878, 0.3181, 0.7481], ["O", 0.1798, 0.6819, 0.7524], ["Al", 0.1414, 0.1672, 0.6692], ["Sc", 0.8552, 0.9918, 0.9423], ["Al", 0.1872, 0.0254, 0.9488], ["O", 0.1074, 0.6957, 0.9062], ["Al", 0.5714, 0.0168, 0.8928], ["O", 0.8364, 0.8453, 0.912], ["Sc", 0.7104, 0.3101, 0.8798], ["Al", 0.1427, 0.3275, 0.8867]]}, "definitions": "The barrier for holes is the channel's valence edge less the insulator's, and that for electrons is the insulator's conduction edge less the channel's. By our own rule, the glass's valence edge passes over one filled level for every 20 anions, which in oxides usually puts it 0.2 to 0.7 eV under the highest, and with nitrogen can put it further. Its conduction edge passes over up to as many empty levels that are spread over fewer than ten atoms.", "run_times": ["r²SCAN and HSE06 on the channel's crystal (4 atoms): 11 s on 16 vCPUs (Intel Xeon).", "melt, quench and vibrations of the glass with PET-MAD, 6 runs (115 atoms): 3,488 to 3,741 s each on 4 vCPUs (AMD EPYC).", "r²SCAN relaxation of the glass in the DFT code, 6 runs (115 atoms): 104 to 946 s each on 16 vCPUs (AMD EPYC, Intel Xeon).", "levels of the glass in the DFT code, once with HSE06 and twice with dielectric-dependent PBE0, 6 runs (115 atoms): 232 to 732 s each on 16 vCPUs (AMD EPYC, Intel Xeon).", "melt and quench of the insulator on the channel with PET-MAD, 10 runs (298 atoms): 1,463 to 2,697 s each on 16 vCPUs (AMD EPYC).", "r²SCAN relaxation of the stack in the DFT code, 10 runs (388 atoms): 318 to 894 s each on 16 vCPUs (AMD EPYC, Intel Xeon)."]}